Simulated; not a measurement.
{"formula": "Sc2CrHfS6", "space_group": "R3", "property": "band gap", "method": {"name": "HSE06, without phonons or spin–orbit coupling, but for the values that name the coupling", "program": "dft", "known_error": "In our tests on 44 magnetic insulators of 3d metals, HSE06 missed the measured gap, mostly an edge of absorption, by 0.7 eV on average, and was usually too wide."}, "notes": ["Whether the gap is direct is judged in the zone of the magnetic cell, which is twice as large as the crystal's primitive cell and folds its bands.", "HSE06 can open a false gap in a magnetic chalcogenide, pnictide or intermetallic compound of V, Cr, Fe, Co or Ni that is really a metal, or make a real gap far too wide: in one of our tests three times the measured one.", "That is with the moments along c, and is only an estimate, since a magnet's band edges may be other states in the two methods.", "The remaining notes are on the crystal's structure and ground state.", "r²SCAN can choose the wrong magnetic order, or give one to a crystal that really has none.", "r²SCAN puts the magnetic metals Cr, Fe and Co too low in energy beside many of their compounds, so this crystal's energy above the hull may be too high."], "caution": "The crystal's structure or ground state is in some doubt; see the notes after the results.", "structure": {"cell": {"a": 6.374, "c": 17.517}, "sites": [["Sc", "3a", 0, 0, 0], ["Sc", "3a", 0, 0, 0.4992], ["Cr", "3a", 0, 0, 0.1902], ["Hf", "3a", 0, 0, 0.6889], ["S", "9b", 0.0245, 0.3511, 0.262], ["S", "9b", 0.0278, 0.6773, 0.7632]], "relaxed_in": "r²SCAN", "starting_structure": "a calculated one from the Alexandria database"}, "values": {"band_gap_eV": 1.52, "gap_type": "indirect", "least_direct_gap_eV": 1.56, "band_gap_with_spin_orbit_eV": 1.51}, "ground_state": {"method": "r²SCAN", "program": "dft", "energy_above_hull_meV_per_atom": 59, "band_gap_eV": 0.35, "band_gap_with_spin_orbit_eV": 0.34, "magnetic_order": "antiferromagnetic", "kind_of_order_is_decided_in_this_method": false}, "notes_on_the_results": {"notes": ["The gap with spin–orbit coupling is HSE06's, less the 0.01 eV that the coupling takes from the gap in r²SCAN on this structure.", "The remaining notes are on the crystal's structure and ground state.", "The magnetic order is undecided, since the lowest states are too close to rank with confidence.", "In its magnetic order, a distortion strains the crystal by up to 2.1% and shifts atoms by up to 0.08 Å, which is averaged out in the structure that is given."]}, "run_times": {"this_property": ["HSE06 single point with band energies (20 atoms, 18 k-points, bands at 13 k-points, spin-polarised): 2.3 min on 16 vCPUs (AMD EPYC)."]}}